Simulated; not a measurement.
{"formula": "SrMnOS", "space_group": "Cmc2_1", "property": "relaxed structure and formation energy", "method": {"name": "r²SCAN", "program": "dft", "known_error": "On compounds other than oxides and halides in our tests, it missed measured formation enthalpies by 0.06 eV per atom and volumes by 1.6% on average. Its competing phases and elements may have used any of our builds. Put on one zero, their energies agreed within 0.13 meV per atom in nine of ten, but about one magnetic run in fifty ended in another state."}, "notes": ["A learned potential took the relaxation's first steps, and DFT finished it. No distortion of lower symmetry was looked for, except any that an order of spins or orbitals brings, so the crystal may be unstable against one.", "The hull is built from a list of measured and predicted phases of these elements, in the same method. Most of those were relaxed by a learned potential and then loosely by DFT, which in a few left the potential's cell as it was.", "In our tests the cohesive energies of 22 transition metals missed by 0.4 eV per atom on average, and a compound carries its elements' errors in proportion.", "Our list of phases has no other structure of this formula, so none was compared.", "Its gap is called direct or indirect in the zone of the magnetic cell, which is twice as large as the crystal's primitive cell and folds its bands.", "r²SCAN can choose the wrong magnetic order, or give one to a crystal that really has none."], "caution": "Some of these results are doubtful; see the notes after them.", "structure": {"cell": {"a": 3.963, "b": 13.534, "c": 6.007}, "sites": [["Sr", "4a", 0, 0.1576, 0], ["Mn", "4a", 0, 0.4367, 0.0796], ["O", "4a", 0, 0.4396, 0.4113], ["S", "4a", 0, 0.1657, 0.4968]], "relaxed_in": "r²SCAN", "before_relaxation": {"source": "a calculated one from the Open Quantum Materials Database", "space_group": "Cmc2_1", "cell": {"a": 3.977, "b": 13.864, "c": 6.043}, "sites": [["Sr", "4a", 0, 0.1601, 0], ["Mn", "4a", 0, 0.4364, 0.0808], ["O", "4a", 0, 0.4364, 0.4219], ["S", "4a", 0, 0.1679, 0.4942]]}}, "values": {"formation_energy_eV_per_atom": -2.184, "energy_above_hull_meV_per_atom": 4, "cohesive_energy_eV_per_atom": 4.89, "band_gap_eV": 2.56, "gap_is_direct": false, "least_direct_gap_eV": 2.69, "density_g_per_cm3": 3.93, "volume_Å3_per_atom": 20.13, "magnetic_order": "antiferromagnetic", "kind_of_order_is_decided_in_this_method": true, "net_moment_μB_per_formula_unit": 0.0, "dimensions_of_bonding": 3, "is_polar": true, "nearest_neighbours_Å": {"Mn–O": 1.95, "Sr–O": 2.44, "Mn–S": 2.47}, "neighbours": {"Sr": "2 O at 2.44 Å (109° apart) and 4 S (1 at 2.99, 1 at 3.02 and 2 at 3.11 Å) [SrO₂S₄ octahedron, angles 79 to 109°]", "Mn": "2 O at 1.95 and 1.99 Å (120° apart) and 2 S at 2.47 Å [MnO₂S₂ tetrahedron, angles 102 to 120°]", "O": "2 Mn at 1.95 and 1.99 Å (122° apart) and 2 Sr at 2.44 Å", "S": "2 Mn at 2.47 Å (107° apart) and 4 Sr (1 at 2.99, 1 at 3.02 and 2 at 3.11 Å)"}, "shortest_distances_of_other_pairs_Å": {"Sr–Mn": 3.45, "Mn–Mn": 3.46, "Sr–Sr": 3.96}, "lowest_mixture_of_other_formulas": [{"formula": "SrS", "space_group": "Fm-3m", "share_of_atoms": 0.5, "formation_energy_eV_per_atom": -2.464, "structure_is_from": "the Materials Project"}, {"formula": "MnO", "space_group": "I-4m2", "share_of_atoms": 0.5, "formation_energy_eV_per_atom": -1.911, "structure_is_from": "our own calculations"}], "energy_above_that_mixture_meV_per_atom": 4}, "notes_on_the_results": {"notes": ["Through its 2 O and 4 S, Sr shares edges with 6 Sr and 3 Mn, and corners with 2 Sr (Sr–S–Sr 176°) and 6 Mn. Through its 2 O and 2 S, Mn shares edges with 3 Sr, and corners with 6 Sr and 4 Mn (Mn–O/S–Mn 107 to 122°).", "The formation energy is relative to fcc Sr (ferromagnetic in r²SCAN, unlike the real metal; the moments lower that metal by about 8 meV per Sr atom), antiferromagnetic δ-Mn (lower in r²SCAN than its usual form), O₂ molecules and orthorhombic S₈.", "The MnO in the mixture lies 37 meV per atom below its usual form, which is in space group Fm-3m (COD 9006658).", "Without a U, the gap in r²SCAN of a compound with moments on an open d shell can be several times too narrow."]}, "run_times": {"relaxation_and_ground_state": ["The learned potential PET-OMat, first guess at the structure, which DFT may not use (8 atoms): 8 s on 4 vCPUs (AMD EPYC).", "r²SCAN single point, 12 runs (spin-polarised): from 11 s (8 atoms, 60 k-points, light settings) to 24 s (8 atoms, 240 k-points) on 4 vCPUs (AMD EPYC), summing to 3.1 min.", "r²SCAN single point, 2 runs (16 atoms, spin-polarised): 7 s (30 k-points, light settings) and 17 s (120 k-points) on 16 vCPUs (AMD EPYC).", "r²SCAN relaxation (8 atoms, 60 k-points, spin-polarised, 5 steps): 20 s on 4 vCPUs (AMD EPYC).", "r²SCAN relaxation (16 atoms, 36 k-points, spin-polarised, 5 steps): 13 s on 16 vCPUs (AMD EPYC).", "r²SCAN single point with band energies, 3 runs (16 atoms, 120 k-points, spin-polarised): from 23 s (bands at 23 k-points) to 41 s (bands at 92 k-points) on 16 vCPUs (AMD EPYC), summing to 90 s.", "Together these used 48 vCPU-minutes."]}}